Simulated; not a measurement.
{"series": "Cu(CH3CH(CH2)CH3)* + H* → Cu* + CH3CH(CH3)CH3* (CH3CH(CH2)CH3 is isobutyl, C4H9), on the clean faces of conductors", "what_changes": "the face", "about": "These values are gathered from the members' own records, and the series may have further members that aren't given here. A pair of members is compared in the methods that have both. The methods disagree on it if two put it in opposite orders, each by more than any stated margin, and it's otherwise too close to tell if one is within that margin. Signs are counted likewise. A percentage is null where the mean size is within the margin. Agreement between methods doesn't show that they're right.", "quantities": [{"quantity": "the reaction's energy, in eV", "methods_and_checks": ["Plane-wave PAW DFT. rev-vdW-DF2 made the structures and vibrations, from starts that learned potentials proposed, and r²SCAN+rVV10, optB88-vdW and RPBE are single points on those structures. optB88-vdW is close kin to rev-vdW-DF2, so their agreement shows little, and RPBE has no dispersion, so it binds large fragments too weakly. A star marks what is adsorbed. Each fragment is alone in its cell on a clean face, where a film that grows is crowded and rough. Energies are electronic, with no zero-point energy unless they say so. Against 9 binding energies of H, O and small molecules on Ru, Rh and Ir, derived from measurements, the mean absolute error was 0.33 eV (29% of the mean size) in rev-vdW-DF2, 0.49 (43%) in r²SCAN+rVV10, 0.33 (29%) in optB88-vdW and 0.29 (25%) in RPBE. In rev-vdW-DF2, all of them were too strong. RPBE's error is mostly that of NH₃ and two alkanes, which it binds too weakly or not at all. In rev-vdW-DF2, 7 differences between them of over 0.2 eV (0.61 on average) were 25% off, and 100% had the right sign. So rev-vdW-DF2 missed our pass mark (0.2 eV and 25%, with differences under 50% off and 85% right in sign). Trends between faces are barely tested. No measured case had a halogen, a precursor or a large ligand, or was on Mo or a compound. In all 26 whole reactions that were checked against tabulated enthalpies (of metal halides, carbonyls and RuO₄), all four methods put the way from the gaseous precursor to the film too far uphill, by a mean 1.6 to 1.9 eV a molecule (47% to 57% of the mean size). Their spread doesn't show this error, and how it's shared among the steps is unknown."], "members": [{"member": "η₂-CuAl(001)", "rev-vdW-DF2": 0.04, "r²SCAN+rVV10": 0.22, "optB88-vdW": 0.04, "RPBE": -0.17}, {"member": "θ-CuAl₂(001)", "note": "Cu* moves distant atoms of the slab by up to 0.63 Å, so its energy may include a change of the face itself.", "rev-vdW-DF2": -0.4, "r²SCAN+rVV10": -0.55, "optB88-vdW": -0.4, "RPBE": -0.44}, {"member": "θ-CuAl₂(101)", "rev-vdW-DF2": -0.48, "r²SCAN+rVV10": -0.19, "optB88-vdW": -0.53, "RPBE": -0.81}], "agreement": {"margin": 0.05, "all methods but RPBE": {"on_each_member's_sign": {"agree": 2, "disagree": 0, "too_close_to_tell": 1}, "on_each_pair's_order": {"agree": 2, "disagree": 1}}, "all methods": {"on_each_member's_sign": {"agree": 2, "disagree": 1}, "on_each_pair's_order": {"agree": 2, "disagree": 1}}, "r²SCAN+rVV10 against rev-vdW-DF2": {"on_each_member's_sign": {"agree": 2, "disagree": 0, "too_close_to_tell": 1}, "on_each_pair's_order": {"agree": 2, "disagree": 1}, "mean_difference": 0.107, "mean_absolute_difference_as_percent_of_the_mean_size": 67.4, "mean_absolute_difference_in_changes_between_members_as_percent_of_their_mean_size": 84.6}, "optB88-vdW against rev-vdW-DF2": {"on_each_member's_sign": {"agree": 2, "disagree": 0, "too_close_to_tell": 1}, "on_each_pair's_order": {"agree": 3, "disagree": 0}, "mean_difference": -0.0167, "mean_absolute_difference_as_percent_of_the_mean_size": 5.4, "mean_absolute_difference_in_changes_between_members_as_percent_of_their_mean_size": 9.6}, "RPBE against rev-vdW-DF2": {"on_each_member's_sign": {"agree": 2, "disagree": 0, "too_close_to_tell": 1}, "on_each_pair's_order": {"agree": 3, "disagree": 0}, "mean_difference": -0.193, "mean_absolute_difference_as_percent_of_the_mean_size": 63.0, "mean_absolute_difference_in_changes_between_members_as_percent_of_their_mean_size": 55.8}}}, {"quantity": "the barrier, as the rise from the reactants to the highest of them, the top and the products, in eV", "methods_and_checks": ["Plane-wave PAW DFT. rev-vdW-DF2 made the structures and vibrations, from starts that learned potentials proposed, and r²SCAN+rVV10, optB88-vdW and RPBE are single points on those structures. optB88-vdW is close kin to rev-vdW-DF2, so their agreement shows little, and RPBE has no dispersion, so it binds large fragments too weakly. A star marks what is adsorbed. Each fragment is alone in its cell on a clean face, where a film that grows is crowded and rough. Energies are electronic, with no zero-point energy unless they say so. Against 15 barriers of small molecules on Ru, Rh, Ir and NiAl, derived from measurements (three are those of functionals that match molecular beams, one of them RPBE), the mean absolute error was 0.41 eV (46% of the mean size) in rev-vdW-DF2, 0.50 (55%) in r²SCAN+rVV10, 0.35 (39%) in optB88-vdW and 0.16 (18%) in RPBE. On average rev-vdW-DF2 put the 7 from the gas 0.56 eV (77%) too low, the 5 splittings on the surface 0.29 eV (31%) too low and the 3 recombinations 0.28 eV (22%) too high. In rev-vdW-DF2, 29 differences between them of over 0.2 eV (0.87 on average) were 58% off, and 86% had the right sign. So rev-vdW-DF2 missed our pass mark (0.2 eV and 25%, with differences under 50% off and 85% right in sign). RPBE met it. Trends between faces are barely tested. No measured case had a halogen, a precursor or a large ligand, or was on Mo or a silicide. In all 26 whole reactions that were checked against tabulated enthalpies (of metal halides, carbonyls and RuO₄), all four methods put the way from the gaseous precursor to the film too far uphill, by a mean 1.6 to 1.9 eV a molecule (47% to 57% of the mean size). Their spread doesn't show this error, and how it's shared among the steps is unknown."], "members": [{"member": "η₂-CuAl(001)", "note": "The minimum just before the top, with the reactants side by side, lies 0.18 eV below them apart, so the barrier from there is that much higher.", "rev-vdW-DF2": 1.09, "r²SCAN+rVV10": 1.09, "optB88-vdW": 1.19, "RPBE": 0.94}, {"member": "θ-CuAl₂(001)", "note": "Cu* moves distant atoms of the slab by up to 0.63 Å, so its energy may include a change of the face itself. The minimum just before the top, with the reactants side by side, lies 0.13 eV below them apart, so the barrier from there is that much higher.", "rev-vdW-DF2": 0.69, "r²SCAN+rVV10": 0.57, "optB88-vdW": 0.8, "RPBE": 0.74}, {"member": "θ-CuAl₂(101)", "rev-vdW-DF2": 0.97, "r²SCAN+rVV10": 1.19, "optB88-vdW": 1.0, "RPBE": 0.91}], "agreement": {"margin": 0.05, "all methods but RPBE": {"on_each_member's_sign": {"agree": 3, "disagree": 0}, "on_each_pair's_order": {"agree": 2, "disagree": 1}}, "all methods": {"on_each_member's_sign": {"agree": 3, "disagree": 0}, "on_each_pair's_order": {"agree": 2, "disagree": 1}}, "r²SCAN+rVV10 against rev-vdW-DF2": {"on_each_member's_sign": {"agree": 3, "disagree": 0}, "on_each_pair's_order": {"agree": 2, "disagree": 1}, "mean_difference": 0.0333, "mean_absolute_difference_as_percent_of_the_mean_size": 12.4, "mean_absolute_difference_in_changes_between_members_as_percent_of_their_mean_size": 85.0}, "optB88-vdW against rev-vdW-DF2": {"on_each_member's_sign": {"agree": 3, "disagree": 0}, "on_each_pair's_order": {"agree": 3, "disagree": 0}, "mean_difference": 0.08, "mean_absolute_difference_as_percent_of_the_mean_size": 8.7, "mean_absolute_difference_in_changes_between_members_as_percent_of_their_mean_size": 20.0}, "RPBE against rev-vdW-DF2": {"on_each_member's_sign": {"agree": 3, "disagree": 0}, "on_each_pair's_order": {"agree": 2, "disagree": 0, "too_close_to_tell": 1}, "mean_difference": -0.0533, "mean_absolute_difference_as_percent_of_the_mean_size": 9.5, "mean_absolute_difference_in_changes_between_members_as_percent_of_their_mean_size": 50.0}}}]}